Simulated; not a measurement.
{"formula": "MoRu2", "space_group": "P6_3/mmc", "property": "relaxed structure and formation energy", "method": {"name": "r²SCAN", "program": "dft", "known_error": "On alloys and other crystals with few anions or none in our tests, it missed measured formation enthalpies by 0.05 eV per atom and volumes by 1.5% on average. Its competing phases and elements may have used any of our builds. Put on one zero, their energies agreed within 0.13 meV per atom in nine of ten, but about one magnetic run in fifty ended in another state."}, "notes": ["The hull is built from a list of measured and predicted phases of these elements, in the same method. Most of those were relaxed by a learned potential and then loosely by DFT, which in a few left the potential's cell as it was.", "In our tests the cohesive energies of 22 transition metals missed by 0.4 eV per atom on average, and a compound carries its elements' errors in proportion.", "The states at the Fermi level are averaged over about 0.1 eV.", "A label such as Ru1 counts that element's sites, in the structure's order.", "The formation energy is relative to bcc Mo and hcp Ru."], "caution": "Some of these results are doubtful; see the notes after them.", "structure": {"cell": {"a": 5.055, "c": 8.008}, "sites": [["Mo", "4f", "1/3", "2/3", -0.0814], ["Ru", "2a", 0, 0, 0], ["Ru", "6h", 0.1754, 0.3508, 0.25]], "relaxed_in": "r²SCAN", "before_relaxation": {"source": "a guess, made by putting other elements into another crystal's structure, and relaxing or resizing it with learned potentials", "space_group": "P6_3/mmc", "cell": {"a": 4.782, "c": 8.734}, "sites": [["Mo", "4f", "1/3", "2/3", 0], ["Ru", "2a", 0, 0, 0], ["Ru", "6h", 0.1663, 0.3326, 0.25]]}}, "values": {"formation_energy_eV_per_atom": 0.237, "energy_above_hull_meV_per_atom": 282, "cohesive_energy_eV_per_atom": 5.84, "band_gap_eV": 0.0, "states_at_fermi_level_per_eV_per_atom": 1.11, "unenhanced_sommerfeld_coefficient_mJ_per_K2_per_mol_of_atoms": 2.62, "density_g_per_cm3": 11.17, "volume_Å3_per_atom": 14.77, "magnetic_order": "none", "dimensions_of_bonding": 3, "is_polar": false, "nearest_neighbours_Å": {"Ru–Ru": 2.39, "Mo–Mo": 2.7}, "neighbours": {"Mo": "4 Mo (1 at 2.70 and 3 at 3.20 Å) and 12 Ru (6 at 2.87 and 6 at 2.99 Å)", "Ru1": "6 Ru at 2.52 Å and 6 Mo at 2.99 Å [icosahedron]", "Ru2": "6 Ru (2 at 2.39, 2 at 2.52 and 2 at 2.66 Å) and 6 Mo (4 at 2.87 and 2 at 2.99 Å) [icosahedron]"}, "lowest_mixture_of_other_formulas": [{"formula": "MoRu3", "space_group": "P6_3/mmc", "share_of_atoms": 0.889, "formation_energy_eV_per_atom": -0.05, "structure_is_from": "the Materials Project"}, {"formula": "Mo", "share_of_atoms": 0.111}], "energy_above_that_mixture_meV_per_atom": 282}, "notes_on_the_results": {"notes": ["DFT reaches this structure both by itself and after a learned potential has taken the relaxation's first steps. No distortion of lower symmetry was looked for, except any that an order of spins or orbitals brings, so the crystal may be unstable against one.", "The crystal's relaxation moved far from the starting structure.", "No lower state came from starting with parallel or opposed spins."]}, "run_times": {"relaxation_and_ground_state": ["The learned potential PET-MAD, first guess at the structure, which DFT may not use (12 atoms): 11 s on 4 vCPUs (AMD EPYC).", "r²SCAN single point, 14 runs (12 atoms): from 11 s (245 k-points, light settings) to 50 s (245 k-points, spin-polarised, light settings) on 4 vCPUs (Intel Xeon), summing to 6.8 min.", "r²SCAN single point, 6 runs (spin-polarised, light settings): from 15 s (12 atoms, 245 k-points) to 33 s (24 atoms, 120 k-points) on 16 vCPUs (Intel Xeon), summing to 2.5 min.", "r²SCAN relaxation, 3 runs (12 atoms): from 10 s (320 k-points, 7 steps) to 21 s (108 k-points, spin-polarised, 10 steps) on 16 vCPUs (Intel Xeon), summing to 48 s.", "r²SCAN relaxation (12 atoms, 108 k-points, 3 steps): 17 s on 4 vCPUs (Intel Xeon).", "r²SCAN single point with band energies (12 atoms, 320 k-points, bands at 125 k-points): 7 s on 16 vCPUs (Intel Xeon).", "Together these used 84 vCPU-minutes."]}}